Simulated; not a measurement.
{"material": "amorphous Sn₃₅Zn₃₅In₃₀ oxide", "family": "amorphous oxide semiconductors", "design": {"base": "Zn", "second": "Sn", "second_percent": 35, "third": "In", "third_percent": 30, "fourth": null, "fourth_percent": 0}, "nominal_atomic_percent": {"In": 12.0, "O": 60.0, "Sn": 14.0, "Zn": 14.0}, "method": "One cell of this glass, which learned potentials quenched from the melt and DFT then relaxed. One cell's values scatter about the glass's. Springs kept the hot anions from pairing. So fast a quench leaves more disorder than a real glass has, and the composition may really crystallise or unmix. VASP then calculated the cells in r²SCAN+rVV10 at one k-point, without spin. A cell counts as relaxed if no force is over 0.15 eV/Å. A learned potential proposes how the ions follow a strain or a field, and directions in which it slides are pinned. That can leave one cell's modulus a fifth too high. The moduli are Voigt's averages, an upper bound. Neighbours are counted within 1.32 times the cation's usual distance to its three nearest anions, and their means are over the cations. The mean bond length averages each kind of bond's median. The formation energy is from the elements' crystals and molecules, whose runs had their own cutoff and k-meshes, with no correction. The electrons' responses are plain r²SCAN's. The spectrum is of independent electrons on a finer mesh, with the empty bands raised by HSE06's shift. Tauc's line is fitted where α is 30,000 to 200,000 per cm, and no gap is given where it ends well below the cells' lowest transitions. The index is at 633 nm, from ε∞ in a finite field, with that spectrum's dispersion.", "check_against_measurements": {"summary": "Against measurements on dense films and bulk glasses of oxides and oxynitrides, this method's mean error, and its root-mean-square error in a change, were: density 1% low and 5% (45 cases); Young's modulus 18% low and 21% (29 cases); index 1% high and 3% (34 cases); dielectric constant κ 3% low and 37% (76 cases); Tauc gap 13% low and 23% (31 cases, and 1 with no value). Over amorphous materials of all sorts, they were 1% high and 2% for 50 bond lengths, and 1% high and 13% for 53 coordination numbers. No formation energy or thermal conductivity was compared.", "properties": {"density": {"bar": "met", "least_change_taken_as_resolved": "12%"}, "Young's modulus": {"bar": "missed, with an error in a change of 21% (23% among films), against a bar of 11% and 64% for predicting no change", "least_change_taken_as_resolved": "26%"}, "refractive index": {"bar": "missed, with an error in a change of 4.1% among films, against a bar of 3.5% and 19% for predicting no change", "least_change_taken_as_resolved": "7%"}, "dielectric constant κ": {"bar": "missed, with an error in a change of 37% (45% among films), against a bar of 15% and 90% for predicting no change", "least_change_taken_as_resolved": "57%"}, "mean bond length": {"bar": "missed, with an error in a change of 2.7% among films, against a bar of 2% and 22% for predicting no change", "least_change_taken_as_resolved": "4%"}, "mean coordination number": {"bar": "missed, with an error in a change of 13% (15% among films), against a bar of 10% and 69% for predicting no change", "least_change_taken_as_resolved": "17%"}}}, "atoms_in_the_cell": {"In": 12, "O": 60, "Sn": 14, "Zn": 14}, "density_g_per_cm3": 6.584, "youngs_modulus_gpa": 132.042, "mean_coordination": 5.325, "mean_bond_length_angstrom": 2.078, "formation_energy_ev_per_atom": -1.747, "bulk_modulus_gpa": 134.623, "shear_modulus_gpa": 49.397, "failures": [], "structure_from_the_learned_potential": {"cubic_cell_side_angstrom": 10.751, "positions_angstrom": {"In": [[0.497, 3.424, 6.821], [10.308, 0.597, 5.878], [6.522, 9.369, 0.767], [2.868, 8.827, 10.477], [2.455, 3.844, 9.846], [7.226, 4.238, 2.604], [4.549, 9.612, 4.659], [7.884, 4.136, 8.646], [4.61, 2.31, 8.021], [0.688, 9.17, 3.306], [4.812, 7.226, 2.727], [9.029, 1.031, 9.175]], "O": [[2.309, 9.159, 4.522], [1.645, 1.425, 6.114], [6.682, 5.117, 6.219], [10.625, 1.821, 7.95], [8.709, 10.685, 7.407], [3.474, 4.859, 0.764], [2.329, 10.436, 1.097], [2.863, 6.336, 3.443], [0.489, 4.7, 2.403], [4.069, 8.769, 6.496], [5.978, 8.001, 4.461], [9.817, 2.452, 5.094], [8.366, 7.894, 5.75], [7.774, 2.492, 7.19], [6.915, 5.828, 9.355], [1.522, 1.659, 3.144], [5.71, 5.432, 3.39], [4.186, 4.576, 8.886], [4.266, 0.822, 3.927], [7.514, 10.11, 2.466], [4.653, 1.771, 0.965], [8.814, 5.194, 1.432], [3.807, 3.575, 3.637], [7.227, 2.13, 2.166], [9.78, 9.866, 4.485], [6.767, 10.599, 4.992], [8.436, 7.492, 2.849], [9.449, 4.647, 6.854], [0.128, 0.183, 10.015], [3.272, 7.471, 1.182], [9.977, 2.25, 1.824], [8.773, 4.729, 4.009], [9.606, 7.281, 8.025], [4.186, 2.912, 6.11], [6.601, 3.042, 4.493], [3.899, 5.809, 5.925], [0.899, 8.033, 9.935], [4.118, 7.285, 9.198], [2.734, 1.991, 8.831], [0.529, 9.883, 7.106], [0.135, 6.674, 4.755], [1.437, 4.724, 8.177], [1.052, 2.746, 0.144], [8.395, 8.406, 10.623], [7.579, 0.43, 10.678], [1.052, 5.404, 10.711], [8.606, 2.826, 10.261], [10.403, 10.226, 1.759], [1.685, 6.971, 7.016], [4.941, 9.686, 10.24], [2.8, 9.834, 8.608], [4.904, 9.355, 2.445], [6.016, 7.095, 0.917], [6.196, 2.792, 9.183], [0.417, 7.43, 2.079], [9.659, 5.047, 9.533], [1.491, 4.031, 5.1], [5.339, 0.399, 7.597], [6.557, 8.316, 7.771], [6.04, 4.18, 0.811]], "Sn": [[5.095, 4.422, 5.05], [4.874, 9.295, 8.255], [2.862, 2.134, 4.663], [6.514, 2.175, 0.255], [7.851, 9.013, 4.123], [5.137, 5.752, 10.325], [1.429, 0.53, 8.38], [0.87, 1.041, 1.216], [2.015, 5.993, 5.2], [1.96, 6.07, 1.641], [9.883, 6.137, 3.062], [8.177, 3.646, 5.619], [10.154, 3.947, 0.448], [0.403, 6.343, 8.941]], "Zn": [[3.464, 6.119, 7.79], [0.126, 3.051, 3.52], [10.274, 9.028, 0.136], [3.995, 0.223, 1.907], [8.704, 0.727, 1.849], [7.823, 7.508, 8.957], [6.279, 1.235, 3.692], [7.955, 6.849, 0.938], [7.023, 0.63, 6.755], [4.332, 3.491, 1.836], [9.439, 8.958, 7.113], [9.555, 6.437, 6.176], [6.498, 7.129, 6.188], [2.104, 8.861, 6.515]]}}, "structure_relaxed_by_dft": {"cubic_cell_side_angstrom": 10.742, "positions_angstrom": {"In": [[0.51, 3.426, 6.824], [10.282, 0.604, 5.881], [6.527, 9.363, 0.754], [2.866, 8.82, 10.463], [2.455, 3.841, 9.841], [7.227, 4.229, 2.598], [4.528, 9.601, 4.652], [7.894, 4.136, 8.632], [4.611, 2.338, 8.023], [0.648, 9.128, 3.342], [4.812, 7.219, 2.718], [9.008, 1.035, 9.163]], "O": [[2.295, 9.122, 4.524], [1.634, 1.43, 6.103], [6.678, 5.106, 6.227], [10.609, 1.83, 7.952], [8.689, 10.676, 7.403], [3.485, 4.87, 0.761], [2.356, 10.475, 1.028], [2.865, 6.313, 3.437], [0.493, 4.688, 2.397], [4.063, 8.759, 6.49], [5.96, 7.982, 4.458], [9.793, 2.443, 5.073], [8.349, 7.889, 5.757], [7.789, 2.481, 7.181], [6.917, 5.817, 9.337], [1.527, 1.663, 3.136], [5.712, 5.424, 3.384], [4.2, 4.542, 8.875], [4.253, 0.821, 3.92], [7.523, 10.078, 2.456], [4.656, 1.778, 0.939], [8.814, 5.189, 1.43], [3.804, 3.572, 3.631], [7.218, 2.123, 2.171], [9.746, 9.865, 4.49], [6.741, 10.583, 4.983], [8.433, 7.48, 2.853], [9.449, 4.638, 6.847], [0.112, 0.187, 10.011], [3.258, 7.493, 1.204], [9.965, 2.245, 1.825], [8.766, 4.726, 4.009], [9.595, 7.27, 8.023], [4.183, 2.909, 6.104], [6.595, 3.037, 4.498], [3.898, 5.798, 5.924], [0.898, 8.028, 9.927], [4.099, 7.256, 9.207], [2.727, 1.993, 8.819], [0.518, 9.886, 7.108], [0.132, 6.681, 4.746], [1.452, 4.726, 8.171], [1.048, 2.738, 0.133], [8.386, 8.4, 10.606], [7.575, 0.426, 10.67], [1.06, 5.406, 10.699], [8.602, 2.825, 10.262], [10.42, 10.206, 1.773], [1.674, 6.964, 7.013], [4.938, 9.67, 10.226], [2.793, 9.827, 8.591], [4.919, 9.356, 2.442], [6.014, 7.088, 0.91], [6.226, 2.776, 9.16], [0.415, 7.414, 2.075], [9.665, 5.034, 9.522], [1.484, 4.04, 5.095], [5.321, 0.415, 7.595], [6.535, 8.307, 7.769], [6.05, 4.18, 0.802]], "Sn": [[5.092, 4.417, 5.044], [4.864, 9.303, 8.241], [2.856, 2.137, 4.658], [6.524, 2.178, 0.252], [7.823, 8.995, 4.125], [5.145, 5.743, 10.308], [1.419, 0.534, 8.391], [0.871, 1.039, 1.223], [2.014, 6.001, 5.195], [1.962, 6.07, 1.636], [9.878, 6.124, 3.059], [8.173, 3.642, 5.612], [10.147, 3.938, 0.45], [0.408, 6.343, 8.931]], "Zn": [[3.451, 6.099, 7.788], [0.122, 3.05, 3.522], [10.259, 9.025, 0.134], [4.007, 0.225, 1.886], [8.705, 0.715, 1.871], [7.814, 7.499, 8.938], [6.257, 1.237, 3.69], [7.956, 6.841, 0.935], [7.005, 0.643, 6.741], [4.333, 3.49, 1.831], [9.429, 8.951, 7.118], [9.538, 6.434, 6.172], [6.471, 7.118, 6.19], [2.096, 8.862, 6.53]]}}, "run_times": ["melt and quench on the learned potential PET-MAD-S 1.6 (with VASP's single points, to correct its pressure), 6 runs (100 atoms): 3,570 to 10,404 s each on 16 vCPUs (AMD EPYC).", "r²SCAN+rVV10 relaxation in VASP, 6 runs (100 atoms): 846 to 2,049 s each on 16 vCPUs (AMD EPYC).", "r²SCAN response to a field in VASP, 4 runs (100 atoms): 3,497 to 3,878 s each on 16 vCPUs (AMD EPYC, Intel Xeon).", "r²SCAN+rVV10 force constants in VASP, 4 runs (100 atoms): 1,923 to 2,453 s each on 16 vCPUs (AMD EPYC).", "r²SCAN+rVV10 elastic constants in VASP, 6 runs (100 atoms): 2,336 to 4,171 s each on 16 vCPUs (AMD EPYC, Intel Xeon).", "HSE06 levels in VASP, 4 runs (100 atoms): 210 to 438 s each on 16 vCPUs (AMD EPYC, Intel Xeon).", "r²SCAN optical spectrum in VASP, 4 runs (100 atoms): 1,493 to 3,255 s each on 16 vCPUs (AMD EPYC)."]}